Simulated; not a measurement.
{"formula": "Cu4TeSe2S", "space_group": "I-4", "property": "band gap", "method": {"name": "HSE06, without phonons or spin–orbit coupling", "program": "dft", "known_error": "In our tests HSE06 closed several narrow gaps, of up to 0.3 eV, and an optical one of 0.75 eV. A zero can also be false where the real crystal has a lower symmetry."}, "notes": ["The calculation keeps the crystal's symmetry, so it could miss a gap that needs orbitals or charges to order, or atoms to pair."], "structure": {"cell": {"a": 5.45, "c": 10.995}, "sites": [["Cu", "8g", 0.2256, 0.2465, 0.6369], ["Te", "2a", 0, 0, 0], ["Se", "2b", 0, 0, 0.5], ["Se", "2c", 0, 0.5, 0.25], ["S", "2d", 0, 0.5, 0.75]], "relaxed_in": "r²SCAN", "starting_structure": "a calculated one from the Alexandria database"}, "values": {"band_gap_eV": 0.0, "band_gap_with_spin_orbit_eV": null}, "ground_state": {"method": "r²SCAN", "program": "dft", "energy_above_hull_meV_per_atom": 17, "band_gap_eV": 0.0, "band_gap_with_spin_orbit_eV": 0.0, "magnetic_order": "none"}, "notes_on_the_results": {"notes": ["HSE06 with spin–orbit coupling wasn't run, since so plain a metal would have no gap with it either."]}, "run_times": {"this_property": ["HSE06 single point with band energies (8 atoms, 5×5×5 k-mesh, bands at 9 k-points): 31 s on 16 vCPUs (AMD EPYC).", "HSE06 single point (8 atoms, 5×5×5 k-mesh): 30 s on 16 vCPUs (AMD EPYC).", "Together these used 16 vCPU-minutes."]}}